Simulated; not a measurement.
{"formula": "Hf6PtSn2", "space_group": "P-62m", "property": "electric field gradients and quadrupole couplings", "method": {"name": "r²SCAN", "program": "dft", "known_error": "These runs use's own PAW data, which differ from the ground state's."}, "notes": ["The gradients are for atoms at rest. Vzz is the tensor's principal value of largest size. A coupling is the size of eQVzz/h, for the isotope's tabulated quadrupole moment Q (Stone, IAEA, INDC(NDS)-0833, 2021). A site's number counts its element's sites in the structure's order.", "Spin–orbit coupling is left out, which can move the gradients at and beside Hf, Pt and Sn. In our tests it moved some heavy elements' by next to nothing, and Bi's in Bi₂Se₃ by over half.", "We haven't compared a gradient at Pt with measurement, so the known error doesn't cover it."], "caution": "Some of these results are doubtful; see the notes after them.", "structure": {"cell": {"a": 7.927, "c": 3.517}, "sites": [["Hf", "3f", 0.3978, 0, 0], ["Hf", "3g", 0.7448, 0, 0.5], ["Pt", "1a", 0, 0, 0], ["Sn", "2d", "1/3", "2/3", 0.5]], "relaxed_in": "r²SCAN", "starting_structure": "a calculated one, made by putting other elements into a structure from the Materials Project or the Crystallography Open Database and relaxing it with the learned potential PET-OMat"}, "values": {"sites": {"Hf1": {"Vzz_1e21_V_per_m2": 15.9, "asymmetry": 0.13, "isotope": "177Hf", "quadrupole_coupling_size_MHz": 1299, "highest_NQR_line_MHz": 278}, "Hf2": {"Vzz_1e21_V_per_m2": -10.8, "asymmetry": 0.85, "isotope": "177Hf", "quadrupole_coupling_size_MHz": 881, "highest_NQR_line_MHz": 174}, "Pt": {"Vzz_1e21_V_per_m2": 42.0, "asymmetry": 0.0, "Vzz_axis": "along c"}, "Sn": {"Vzz_1e21_V_per_m2": 13.8, "asymmetry": 0.0}}}, "ground_state": {"method": "r²SCAN", "program": "dft", "energy_above_hull_meV_per_atom": 0, "magnetic_order": "none"}, "notes_on_the_results": {"notes": ["By Löwdin's projections in the DFT code, Pt's d orbitals hold 8.75 electrons, and dxy + dx²−y² − (dxz + dyz)/2 − dz² is +0.01, with z along the axis of Vzz. These counts move charge from anions to cations, so they compare only between sites with like neighbours, and to about 0.03 electron. A positive imbalance makes Vzz more positive, but uneven p orbitals, which aren't counted, often outweigh it.", "The gradient at Pt is what is left of large parts that cancel.", "At Hf1, Hf2 and Sn, a coarser mesh of k-points may change the gradient by up to a quarter, or by 0.04 × 10²¹ V/m² where it is small.", "Where the asymmetry is near 1, Vzz's sign and axis say little."]}, "run_times": {"this_property": ["r²SCAN single point with electric field gradients (9 atoms, 2,783 k-points): 78 s on 4 vCPUs (Intel Xeon).", "r²SCAN single point with electric field gradients on a coarser k-mesh as a check (9 atoms, 1,152 k-points): 81 s on 4 vCPUs (Intel Xeon).", "r²SCAN single point (9 atoms, 686 k-points): 65 s on 4 vCPUs (AMD EPYC).", "Together these used 15 vCPU-minutes."]}}